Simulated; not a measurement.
{"formula": "Cs2Ag2TiS4", "space_group": "P4_2/mcm", "property": "formation and cohesive energy", "units": {"formation energy": "eV per atom", "cohesive energy": "eV per atom"}, "notes": ["The measured volume is a single paper's, mostly at room temperature, and other papers' can differ from it by 1 or 2%.", "These energies are for 0 K, without zero-point motion, and without spin–orbit coupling unless their method names it.", "The starting structure is a measured one from the Crystallography Open Database, with 18 atoms in the primitive cell.", "A method without structure_from relaxed the crystal itself. Its time sums all of its runs on this crystal, with any search of magnetic orders. A method with structure_from starts from that ground state, whose runs its time leaves out, and so does one with relaxed_again_from, which then relaxes the crystal by its own method. Runs on elements and free atoms, which many crystals share, are mostly left out too. Machines differ, so like runs' times can differ severalfold. K-points are counted before symmetry."], "calculated": {"the local density approximation": [{"method": "LDA", "program": "our DFT code", "notes": ["Its PAW files were made for PBE, and in tests two programs' LDA formation energies typically differed by 0.01 eV per atom, and by 0.02 in oxides."], "values": {"formation energy": -1.082}, "volume_above_measured_percent": -7.7, "vCPU_hours": 0.18, "longest_run": "Our DFT code, LDA single point with band energies (18 atoms, 18 k-points, bands at 55 k-points): 30 s on 16 vCPUs (Intel Xeon)"}], "GGAs": [{"method": "BLYP", "program": "our DFT code", "values": {"formation energy": -1.098}, "volume_above_measured_percent": 15.5, "vCPU_hours": 0.06, "longest_run": "Our DFT code, BLYP single point with band energies (18 atoms, 16 k-points, bands at 30 k-points): 13 s on 4 vCPUs (AMD EPYC)"}, {"method": "PBE", "program": "VASP 6.6.1", "values": {"formation energy": -1.029}, "volume_above_measured_percent": 5.6}, {"method": "PBE", "program": "our DFT code", "values": {"formation energy": -1.033}, "volume_above_measured_percent": 5.7, "vCPU_hours": 0.053, "longest_run": "Our DFT code, PBE single point with band energies (18 atoms, 16 k-points, bands at 30 k-points): 12 s on 4 vCPUs (AMD EPYC)"}, {"method": "PBEsol", "program": "our DFT code", "values": {"formation energy": -1.045}, "volume_above_measured_percent": -2.8, "vCPU_hours": 0.052, "longest_run": "Our DFT code, PBEsol single point (18 atoms, 18 k-points, spin-polarised): 11 s on 4 vCPUs (AMD EPYC)"}, {"method": "PBEsol", "program": "VASP 6.6.1", "values": {"formation energy": -1.044}, "volume_above_measured_percent": -2.7}, {"method": "revPBE", "program": "our DFT code", "values": {"formation energy": -0.993}, "volume_above_measured_percent": 12.5, "vCPU_hours": 0.058, "longest_run": "Our DFT code, revPBE single point with band energies (18 atoms, 16 k-points, bands at 30 k-points): 13 s on 4 vCPUs (AMD EPYC)"}, {"method": "RPBE", "program": "our DFT code", "values": {"formation energy": -0.992}, "volume_above_measured_percent": 14.8, "vCPU_hours": 0.06, "longest_run": "Our DFT code, RPBE single point with band energies (18 atoms, 16 k-points, bands at 30 k-points): 13 s on 4 vCPUs (AMD EPYC)"}], "GGAs with dispersion forces": [{"method": "BEEF-vdW", "program": "VASP 6.6.1", "values": {"formation energy": -1.055}, "volume_above_measured_percent": 9.2}, {"method": "optB86b-vdW", "program": "VASP 6.6.1", "values": {"formation energy": -1.091}, "volume_above_measured_percent": -0.8}, {"method": "optB88-vdW", "program": "VASP 6.6.1", "values": {"formation energy": -1.132}, "volume_above_measured_percent": 1.2}, {"method": "PBE+D3", "program": "our DFT code", "values": {"formation energy": -1.025}, "volume_above_measured_percent": -1.1, "vCPU_hours": 0.054, "longest_run": "Our DFT code, PBE+D3 single point (18 atoms, 18 k-points, spin-polarised): 11 s on 4 vCPUs (AMD EPYC)"}, {"method": "rev-vdW-DF2", "program": "VASP 6.6.1", "values": {"formation energy": -1.082}, "volume_above_measured_percent": -0.3}, {"method": "revPBE+D3", "program": "our DFT code", "values": {"formation energy": -0.975}, "volume_above_measured_percent": -1.1, "vCPU_hours": 0.054, "longest_run": "Our DFT code, revPBE+D3 single point (18 atoms, 100 k-points): 11 s on 4 vCPUs (AMD EPYC)"}, {"method": "rVV10", "program": "VASP 6.6.1", "values": {"formation energy": -1.078}, "volume_above_measured_percent": 2.2}, {"method": "vdW-DF-cx", "program": "VASP 6.6.1", "values": {"formation energy": -1.075}, "volume_above_measured_percent": -2.3}, {"method": "vdW-DF2", "program": "VASP 6.6.1", "values": {"formation energy": -1.16}, "volume_above_measured_percent": 12.4}, {"method": "vdW-DF3-opt2", "program": "VASP 6.6.1", "values": {"formation energy": -1.086}, "volume_above_measured_percent": -1.3}], "meta-GGAs": [{"method": "LAK", "program": "VASP 6.6.1", "values": {"formation energy": -1.227}, "volume_above_measured_percent": 7.7, "notes_on_the_results": {"notes": ["Its formation energy is from bcc Cs (space group Im-3m), fcc Ag (space group Fm-3m), ω-Ti (space group P6/mmm, ferrimagnetic in LAK, unlike the real metal; LAK puts this form 16 meV per atom lower than hcp Ti) and orthorhombic S₈ (space group Fddd)."]}}, {"method": "MS2", "program": "VASP 6.6.1", "values": {"formation energy": -1.075}, "volume_above_measured_percent": 2.0}, {"method": "revTPSS", "program": "VASP 6.6.1", "notes": ["In our tests this functional took one or more elements, which it isn't run on, to energies that seem too low by over 0.1 eV per atom. A compound could do the same."], "values": {"formation energy": -1.01}, "volume_above_measured_percent": 1.5}, {"method": "r²SCAN", "program": "our DFT code", "values": {"formation energy": -1.193, "cohesive energy": 3.82}, "volume_above_measured_percent": 2.8, "vCPU_hours": 0.098, "longest_run": "Our DFT code, r²SCAN single point (18 atoms, 18 k-points, spin-polarised): 14 s on 4 vCPUs (AMD EPYC)", "notes_on_the_results": {"notes": ["Its formation energy is from bcc Cs (space group Im-3m), fcc Ag (space group Fm-3m), ω-Ti (space group P6/mmm, lower in r²SCAN than its usual form) and orthorhombic S₈ (space group Fddd)."]}}, {"method": "r²SCAN", "program": "VASP 6.6.1", "values": {"formation energy": -1.196, "cohesive energy": 3.81}, "volume_above_measured_percent": 2.9, "notes_on_the_results": {"notes": ["Its formation energy is from bcc Cs (space group Im-3m), fcc Ag (space group Fm-3m), ω-Ti (space group P6/mmm, lower in r²SCAN than its usual form) and orthorhombic S₈ (space group Fddd)."]}}, {"method": "r²SCAN", "program": "ABINIT 10.8.3", "values": {"formation energy": -1.193}, "volume_above_measured_percent": 3.5, "notes_on_the_results": {"notes": ["Its formation energy is from bcc Cs (space group Im-3m), fcc Ag (space group Fm-3m), ω-Ti (space group P6/mmm, lower in r²SCAN than its usual form) and orthorhombic S₈ (space group Fddd)."]}}, {"method": "r²SCAN+D3", "program": "our DFT code", "values": {"formation energy": -1.183}, "volume_above_measured_percent": -0.1, "vCPU_hours": 0.092, "longest_run": "Our DFT code, r²SCAN+D3 single point (18 atoms, 72 k-points): 12 s on 4 vCPUs (AMD EPYC)"}, {"method": "r²SCAN+D4", "program": "our DFT code", "values": {"formation energy": -1.184}, "volume_above_measured_percent": 1.1, "vCPU_hours": 0.14, "longest_run": "Our DFT code, r²SCAN+D4 single point with band energies (18 atoms, 18 k-points, bands at 30 k-points): 21 s on 16 vCPUs (Intel Xeon)"}, {"method": "r²SCAN+rVV10", "program": "our DFT code", "values": {"formation energy": -1.196, "cohesive energy": 3.99}, "volume_above_measured_percent": -0.4, "vCPU_hours": 0.11, "longest_run": "Our DFT code, r²SCAN+rVV10 single point (18 atoms, 18 k-points, spin-polarised): 15 s on 4 vCPUs (AMD EPYC)", "notes_on_the_results": {"notes": ["Its formation energy is from bcc Cs (space group Im-3m), fcc Ag (space group Fm-3m), ω-Ti (space group P6/mmm, lower in r²SCAN+rVV10 than its usual form) and orthorhombic S₈ (space group Fddd)."]}}, {"method": "r²SCAN-L", "program": "VASP 6.6.1", "notes": ["In our tests this functional took one or more elements, which it isn't run on, to energies that seem too low by over 0.1 eV per atom. A compound could do the same."], "values": {"formation energy": -1.158}, "volume_above_measured_percent": 3.0}, {"method": "SCAN", "program": "VASP 6.6.1", "values": {"formation energy": -1.194}, "volume_above_measured_percent": 1.4, "notes_on_the_results": {"notes": ["Its formation energy is from bcc Cs (space group Im-3m), fcc Ag (space group Fm-3m), ω-Ti (space group P6/mmm, ferrimagnetic in SCAN, unlike the real metal; SCAN puts this form 27 meV per atom lower than hcp Ti) and orthorhombic S₈ (space group Fddd)."]}}], "hybrid functionals": [{"method": "B3LYP", "program": "our DFT code", "values": {}, "volume_above_measured_percent": 12.5, "vCPU_hours": 0.56, "longest_run": "Our DFT code, B3LYP relaxation (18 atoms, 18 k-points, 5 steps): 66 s on 16 vCPUs (AMD EPYC)"}, {"method": "HSE06", "program": "our DFT code", "values": {"formation energy": -1.141}, "volume_above_measured_percent": 4.8, "vCPU_hours": 1.6, "longest_run": "Our DFT code, HSE06 relaxation (18 atoms, 18 k-points, 4 steps): 4.7 min on 16 vCPUs (Intel Xeon)", "notes_on_the_results": {"notes": ["Its formation energy is from bcc Cs (space group Im-3m), fcc Ag (space group Fm-3m), ω-Ti (space group P6/mmm, ferrimagnetic in the lowest state that our search found in HSE06, unlike the real metal; HSE06 puts this form 38 meV per atom lower than hcp Ti) and orthorhombic S₈ (space group Fddd)."]}}, {"method": "HSE06", "program": "VASP 6.6.1", "values": {"formation energy": -1.133}, "volume_above_measured_percent": 5.1, "notes_on_the_results": {"notes": ["Its formation energy is from bcc Cs (space group Im-3m), fcc Ag (space group Fm-3m), ω-Ti (space group P6/mmm, antiferromagnetic in the lowest state that our search found in HSE06, unlike the real metal; HSE06 puts this form 54 meV per atom lower than hcp Ti) and orthorhombic S₈ (space group Fddd)."]}}, {"method": "HSE06+D3", "program": "our DFT code", "values": {"formation energy": -1.15}, "volume_above_measured_percent": -4.0, "vCPU_hours": 0.62, "longest_run": "Our DFT code, HSE06+D3 relaxation (18 atoms, 18 k-points, 5 steps): 61 s on 16 vCPUs (Intel Xeon)", "notes_on_the_results": {"notes": ["Its formation energy is from bcc Cs (space group Im-3m), fcc Ag (space group Fm-3m), ω-Ti (space group P6/mmm, ferrimagnetic in the lowest state that our search found in HSE06+D3, unlike the real metal; HSE06+D3 puts this form 37 meV per atom lower than hcp Ti) and orthorhombic S₈ (space group Fddd)."]}}, {"method": "HSEsol", "program": "our DFT code", "values": {"formation energy": -1.156}, "volume_above_measured_percent": -1.2, "vCPU_hours": 2.6, "longest_run": "Our DFT code, HSEsol relaxation (18 atoms, 18 k-points, 4 steps): 7.2 min on 16 vCPUs (Intel Xeon)", "notes_on_the_results": {"notes": ["Its formation energy is from bcc Cs (space group Im-3m), fcc Ag (space group Fm-3m), ω-Ti (space group P6/mmm, ferrimagnetic in the lowest state that our search found in HSEsol, unlike the real metal; HSEsol puts this form 27 meV per atom lower than hcp Ti) and orthorhombic S₈ (space group Fddd)."]}}, {"method": "PBE0", "program": "our DFT code", "values": {}, "volume_above_measured_percent": 4.5, "vCPU_hours": 0.95, "longest_run": "Our DFT code, PBE0 relaxation (18 atoms, 18 k-points, 4 steps): 2.6 min on 16 vCPUs (Intel Xeon)"}, {"method": "r²SCAN0", "program": "our DFT code", "values": {}, "volume_above_measured_percent": 3.2, "vCPU_hours": 0.56, "longest_run": "Our DFT code, r²SCAN0 relaxation (18 atoms, 18 k-points, 4 steps): 64 s on 16 vCPUs (Intel Xeon)"}, {"method": "r²SCANh", "program": "our DFT code", "values": {}, "volume_above_measured_percent": 3.1, "vCPU_hours": 0.42, "longest_run": "Our DFT code, r²SCANh relaxation (18 atoms, 18 k-points, 3 steps): 41 s on 16 vCPUs (AMD EPYC)"}]}, "without_a_value": [{"methods": ["AM05 in VASP"], "why": "It ran, and gave no value of this that we count. Its report says: Elemental S couldn't be calculated in AM05, so there is no formation energy."}, {"methods": ["OFR2 in VASP"], "why": "Our set-up doesn't run it."}]}